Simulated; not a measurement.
{"formula": "BiAu3O6", "space_group": "C2/m", "property": "Mössbauer parameters", "of": {"nucleus": "197Au"}, "method": {"name": "r²SCAN", "program": "dft", "known_error": "Those of linear gold(I) were 11 to 38% too small, and those of square-planar gold(III) up to 1.9 mm/s off, most of all where the measured one is near zero."}, "notes": ["Spin–orbit coupling is left out, which can move the gradients at and beside Bi and Au. In our tests it moved some heavy elements' by next to nothing, and Bi's in Bi₂Se₃ by over half."], "caution": "The crystal's structure or ground state is in some doubt; see the notes after the results.", "values": {"sites": {"Au1": {"isomer_shift_mm_per_s": null, "quadrupole_splitting_mm_per_s": 1.82, "Vzz_1e21_V_per_m2": 16.7, "asymmetry": 0.38, "Vzz_axis": "at 73° to its shortest bond (to O)"}, "Au2": {"isomer_shift_mm_per_s": null, "quadrupole_splitting_mm_per_s": 1.49, "Vzz_1e21_V_per_m2": 13.0, "asymmetry": 0.67, "Vzz_axis": "at 75° to its shortest bond (to O)"}}}, "structure": {"cell": {"a": 10.255, "b": 6.961, "c": 4.102, "beta": 94.91}, "sites": [["Bi", "2a", 0, 0, 0], ["Au", "2b", 0, 0.5, 0], ["Au", "4f", 0.25, 0.25, 0.5], ["O", "4i", 0.1521, 0, 0.555], ["O", "8j", 0.1233, 0.286, 0.1115]], "relaxed_in": "r²SCAN", "starting_structure": "a guess, made by putting other elements into another crystal's structure, and relaxing or resizing it with learned potentials"}, "ground_state": {"method": "r²SCAN", "program": "dft", "energy_above_hull_meV_per_atom": 0, "magnetic_order": "none"}, "notes_on_the_results": {"notes": ["The parameters are for atoms at rest. Velocities are for the γ ray of 77.3 keV. The splitting has the sign of eQVzz, for the ground level's tabulated quadrupole moment Q of +547 mb (Stone, IAEA, INDC(NDS)-0833, 2021). A site's number counts its element's sites in the structure's order.", "At Au1 the isomer shift comes out as +1.57 mm/s.", "At Au2 the isomer shift comes out as +0.63 mm/s.", "By Löwdin's projections in the DFT code, Au1's d orbitals hold 8.97 electrons, and dxy + dx²−y² − (dxz + dyz)/2 − dz² is −0.43, with z along the axis of Vzz; Au2's d orbitals hold 8.99 electrons, and dxy + dx²−y² − (dxz + dyz)/2 − dz² is −0.23, with z along the axis of Vzz. These counts move charge from anions to cations, so they compare only between sites with like neighbours, and to about 0.03 electron. A positive imbalance makes Vzz more positive, but uneven p orbitals, which aren't counted, often outweigh it.", "The isomer shift is against a source in Pt, from the density at the nucleus by a straight line that is fitted to the measured shifts of 12 sites. It misses those by nearly a fifth of their range, so the shift isn't given as a value.", "The remaining notes are on the crystal's structure and ground state.", "The crystal's relaxation began in space group P-1 with 10 atoms in the primitive cell, and ended within 0.03 Å of the higher symmetry of space group C2/m.", "In r²SCAN, a gap as narrow as this crystal's is often half the real one, or less."]}, "run_times": {"this_property": ["r²SCAN single point with electric field gradients (10 atoms, 288 k-points): 40 s on 4 vCPUs (Intel Xeon).", "r²SCAN single point (10 atoms, 288 k-points): 10 s on 16 vCPUs (AMD EPYC).", "Together these used 5.3 vCPU-minutes."]}}